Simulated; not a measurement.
{"formula": "C6H8MnN2O4S", "space_group": "Cmcm", "property": "magnetic ground state among collinear orders", "method": {"name": "r²SCAN+rVV10", "program": "dft", "known_error": "On insulators without a U in our tests, it told rightly whether a magnet has a net moment or is an antiferromagnet in 124 of 135, missed measured ordered moments by 0.4 μB on average, and gave an order to 9 of 22 that really have none. Its competing phases and elements may have used one too. Put on one zero, their energies agreed within 0.13 meV per atom in nine of ten, but about one magnetic run in fifty ended in another state."}, "notes": ["The moments are spins alone, and a site's is that within a sphere whose radius is about 0.4 of its atom's shortest bond.", "Without a U, the gap in r²SCAN+rVV10 of a compound with moments on an open d shell can be several times too narrow."], "caution": "Some of these results are doubtful; see the notes after them.", "values": {"magnetic_order": "antiferromagnetic", "kind_of_order_is_decided_in_this_method": true, "net_moment_μB_per_formula_unit": 0.0, "site_moments_μB": {"Mn": [4.15, -4.15]}, "list_of_orders": [{"order": "the ground state's order (spins opposed in half of the Mn–Mn pairs at 4.91 Å and all at 8.27 Å)", "energy_meV_per_magnetic_atom": -6.9}, {"order": "spins opposed in half of the Mn–Mn pairs at 4.91 Å and half at 8.27 Å", "energy_meV_per_magnetic_atom": -5.4}, {"order": "spins opposed in all of the Mn–Mn pairs at 4.91 Å and all at 8.27 Å", "energy_meV_per_magnetic_atom": -4.5}, {"order": "spins opposed in half of the Mn–Mn pairs at 4.91 Å and none at 8.27 Å", "energy_meV_per_magnetic_atom": -4.0}, {"order": "parallel spins", "energy_meV_per_magnetic_atom": 0}]}, "structure": {"cell": {"a": 6.567, "b": 7.29, "c": 16.529}, "sites": [["N", "8f", 0, 0.2129, 0.1422], ["H", "16h", 0.1259, 0.2936, 0.1472], ["H", "16h", 0.1746, 0.4015, 0.5618], ["Mn", "4c", 0, 0.0282, 0.25], ["C", "8f", 0, 0.109, 0.0692], ["C", "16h", 0.1834, 0.054, 0.0346], ["O", "8f", 0, 0.242, 0.6779], ["O", "8g", 0.1804, 0.5143, 0.25], ["S", "4c", 0, 0.637, 0.25]], "relaxed_in": "r²SCAN+rVV10", "starting_structure": "a measured one from the Crystallography Open Database"}, "ground_state": {"method": "r²SCAN+rVV10", "program": "dft", "energy_above_hull_meV_per_atom": 147}, "notes_on_the_results": {"notes": ["By their coarse meshes of k-points, the list's energies can be several meV off.", "Spins are opposed in half of the Mn–Mn pairs at 4.91 Å and in all at 6.57 Å. The spins form alternating (112) layers, 4.2 Å apart.", "This is the lowest state found from nine collinear starts. The list's distances and energies, per Mn, are from rougher runs with fewer k-points, on the structure relaxed from parallel spins. With the full k-points, and relaxed only where that promised a gain, this state lies 6.9 meV per Mn below parallel spins. Relaxing this order promised next to no gain, so its structure is the one to which the parallel start relaxed. The list leaves out further states, from −3.1 up."]}}